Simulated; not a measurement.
{"formula": "Cu2CdSnTe3Se", "space_group": "I-42m", "property": "random alloy", "of": {"alloy": "Cu2CdSn(Te1-xSex)4", "x": 0.25}, "method": {"name": "r²SCAN+rVV10 on a special quasirandom cell of 80 atoms, at 0 K and without the entropy of mixing; the gap is HSE06's without spin–orbit coupling, self-consistent on one k-point, plus what a dense mesh adds in the end members, and with degenerate band edges averaged", "program": "The DFT code, and icet 4.0 for the arrangement", "known_error": "In our tests on 80 compounds of Cu or Ag, HSE06 missed the measured gap by 0.35 eV on average, and was usually too narrow; in 15 alloys, mostly of tetrahedral semiconductors, its bowing was 0.2 eV off on average."}, "notes": ["The distances are means over each shared site's 4 nearest atoms.", "Coordinates of k are in the reciprocal axes of the conventional cell."], "structure": {"cell": {"a": 6.115, "c": 12.092}, "sites": [["Cu", "4d", 0, 0.5, 0.25], ["Cd", "2a", 0, 0, 0], ["Sn", "2b", 0, 0, 0.5], [{"Te": 0.75, "Se": 0.25}, "8i", 0.2472, 0.2472, 0.3584]], "relaxed_in": "r²SCAN+rVV10", "starting_structure": "one between the relaxed Cu2CdSnTe4 and Cu2CdSnSe4, both begun in the structure of Cu2CdSnTe4, which is a calculated one from the Materials Project"}, "values": {"band_gap_eV": 0.64, "band_gap_with_spin_orbit_eV": 0.49, "gap_type": "direct", "valence_top_at": "Γ", "conduction_bottom_at": "Γ", "gaps_to_the_conduction_edge_at_other_points_eV": {"zone-boundary point k = (0.5, 0.5, 0)": 0.79}, "bowing_at_this_x_eV": 0.26, "end_members_gaps_in_this_structure_eV": {"Cu2CdSnTe4": 0.71, "Cu2CdSnSe4": 0.63}, "mixing_energy_meV_per_atom": 9.2, "interaction_parameter_eV_per_shared_site": 0.098, "formation_energy_eV_per_atom": -0.281, "density_g_per_cm3": 6.02, "volume_Å3_per_atom": 28.26, "volume_above_vegards_law_percent": 0.0, "mean_nearest_neighbour_distances_Å": {"Cu–Te": 2.57, "Cu–Se": 2.43, "Cd–Te": 2.82, "Cd–Se": 2.67, "Sn–Te": 2.78, "Sn–Se": 2.61}}, "ground_state": {"method": "r²SCAN+rVV10", "program": "dft", "energy_above_hull_meV_per_atom": 26}, "notes_on_the_results": {"notes": ["The gap with spin–orbit coupling is HSE06's, less the 0.15 eV by which the coupling raises the valence top in r²SCAN+rVV10 in this cell.", "r²SCAN+rVV10's own gap comes to 0.10 eV, which is too near zero to be told.", "Among measured and predicted phases the hull is of Cu5Sn2Te7 (C2), CdSe (P6_3mc) and SnTe (Fm-3m), and lies 17 meV per atom below the end members in this structure, from which the mixing energy is taken.", "The structure is the supercell's average, in Cu2CdSnTe4's symmetry, and the atoms lie up to 0.23 Å from its sites. A learned potential took the relaxation's first steps, and DFT finished it.", "The formation energy is relative to fcc Cu, hcp Cd, grey Sn, trigonal Te and trigonal Se."]}, "run_times": {"this_property": ["r²SCAN+rVV10 single point, 6 runs (8 atoms): from 6 s (75 k-points, light settings) to 16 s (36 k-points, spin-polarised) on 4 vCPUs (AMD EPYC), summing to 62 s.", "r²SCAN+rVV10 relaxation (8 atoms, 75 k-points, 5 steps): 17 s on 4 vCPUs (AMD EPYC).", "r²SCAN+rVV10 single point with band energies, 3 runs (8 atoms, 5×5×5 k-mesh): from 8 s (bands at 7 k-points) to 16 s (bands at 61 k-points) on 4 vCPUs (AMD EPYC), summing to 35 s.", "r²SCAN+rVV10+SOC single point with band energies (8 atoms, 75 k-points, bands at 8 k-points): 18 s on 16 vCPUs (AMD EPYC).", "r²SCAN+rVV10+SOC single point with density of states (8 atoms, 75 k-points, 600-point k-mesh for the density of states): 4.4 min on 4 vCPUs (Intel Xeon 6975P-C).", "The learned potential PET-MAD, first guess at the structure, which DFT may not use (8 atoms): 16 s on 4 vCPUs (AMD EPYC).", "r²SCAN+rVV10 single point, 7 runs (8 atoms): from 16 s (200 k-points, light settings) to 62 s (200 k-points, spin-polarised, light settings) on 4 vCPUs, summing to 3.8 min.", "r²SCAN+rVV10 relaxation, 2 runs: 14 s (8 atoms, 200 k-points, 5 steps) and 2.8 min (80 atoms, 2×2×2 k-mesh, 4 steps) on 16 vCPUs (Intel Xeon).", "r²SCAN+rVV10 single point with band energies, 3 runs: from 13 s (8 atoms, 245 k-points, bands at 105 k-points) to 36 s (80 atoms, 1 k-point, bands at 2 k-points) on 16 vCPUs (Intel Xeon), summing to 83 s.", "r²SCAN+rVV10 single point with band energies, 4 runs (8 atoms): from 9 s (10 k-points, bands at 3 k-points) to 35 s (245 k-points, bands at 14 k-points) on 4 vCPUs, summing to 87 s.", "The learned potential PET-MAD, relaxations of the shaken end members, with the choice of their supercell (80 atoms): 51 s on 4 vCPUs (AMD EPYC).", "HSE06 single point with band energies, 4 runs (8 atoms, bands at 3 k-points): from 15 s (75 k-points) to 23 s (10 k-points) on 16 vCPUs, summing to 75 s.", "icet and the learned potential PET-MAD, search for a special quasirandom structure, and its relaxation to start DFT from (80 atoms): 48 s on 4 vCPUs (AMD EPYC).", "r²SCAN+rVV10+SOC single point with band energies, 2 runs (8 atoms, 10 k-points, bands at 3 k-points): 24 to 29 s each on 4 vCPUs.", "r²SCAN+rVV10+SOC single point with band energies (80 atoms, 1 k-point, bands at 1 k-point): 2.2 min on 16 vCPUs (Intel Xeon).", "HSE06 single point with unfolded bands (80 atoms, 1 k-point, bands at 2 k-points): 45 min on 32 vCPUs (Intel Xeon).", "Together these used 27 vCPU-hours.", "Of these, the runs added for a random alloy's supercell (methods run: r²SCAN+rVV10, a learned potential, HSE06, r²SCAN+rVV10+SOC) used 27 vCPU-hours.", "A calculation may also rest on runs that weren't added for it.", "Its runs, timed or not, include those on its pure end members."]}}